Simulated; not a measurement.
{"formula": "Ti2Pd2Au", "space_group": "Cmcm", "property": "optical response and colour of a metal", "method": {"name": "r²SCAN", "program": "dft", "known_error": "In our tests on 21 metals, its reflectance near 633 nm missed the measured one by 4 percentage points in the median, but by 19 to 28 in copper, TiN and AuAl₂, and in an earlier test by 38 in VN."}, "notes": ["The spectrum is that of independent particles, without local fields or spin–orbit coupling. The free electrons' damping isn't calculated, but taken as 0.1 eV. The transitions between bands are smeared by 0.1 eV, and their lifetimes, which would smooth peaks and dips, are left out.", "A reflectance is a flat surface's at normal incidence, and the colour is that of its mirror reflection in daylight. They and ε are means over polarisations. The film is free-standing and has that mean ε, and the sunlight is AM1.5G. The sphere is far smaller than the wavelength, and a value for a range is a mean over photon energy. The dip is the lowest clear local minimum from 390 to 750 nm, and its place is only rough.", "r²SCAN puts the filled d bands of Au too high, so any transitions from them begin too low, in a true metal by some tenths of an eV.", "The lowest plasmon is taken as the first energy at which ε₁ rises through zero with an ε₂ under 2, or under 5 if that zero is sharp. The strongest peak of energy loss can lie far higher. Over 8 eV ε₁ often grazes zero, so the plasmon can be many eV wide, and another zero could have counted. Its energy hasn't been tested against measurement."], "values": {"unscreened_plasma_energy_of_free_electrons_eV": 2.89, "least_unscreened_plasma_energy_over_polarisations_eV": 2.68, "polarisation_of_plasmon_and_onset": "along c", "lowest_plasmon_eV": 11.51, "interband_onset_eV": null, "reflectance_percent": {"450 nm": 47, "550 nm": 48, "633 nm": 49, "650 nm": 49}, "permittivity_at_633_nm": {"ε1": 8.2, "ε2": 21}, "dip_in_reflectance": {"wavelength_nm": 410, "reflectance_percent": 45}, "interband_ε2": {"0.5 eV": 71, "0.75 eV": 33, "1 eV": 23, "1.25 eV": 23, "1.5 eV": 19, "2 eV": 20, "3 eV": 16, "5 eV": 9.0}, "colour_CIELAB": {"L*": 75, "a*": -1, "b*": 2, "C*": 2}, "sunlight_absorbed_by_an_opaque_piece_percent": 48, "daylight_through_a_10_nm_film_percent": 23, "width_of_hyperbolic_range_eV": 0.0, "absorption_of_a_small_sphere_in_water_um2_per_um3": {"400 to 700 nm": 12, "700 to 1350 nm": 5.4}, "mean_interband_ε2_from_800_to_2500_nm": 30}, "structure": {"cell": {"a": 14.371, "b": 4.744, "c": 4.662}, "sites": [["Ti", "8g", 0.1121, 0.2273, 0.25], ["Pd", "8g", 0.196, 0.7172, 0.25], ["Au", "4c", 0, 0.7037, 0.25]], "relaxed_in": "r²SCAN", "starting_structure": "a calculated one, made by putting other elements into a structure from the Materials Project or the Crystallography Open Database and relaxing it with the learned potential PET-OMat"}, "ground_state": {"method": "r²SCAN", "program": "dft", "energy_above_hull_meV_per_atom": 24, "magnetic_order": "none"}, "notes_on_the_results": {"notes": ["The free electrons' plasma energy is 2.89 eV (2.7 along a, 2.9 along b and 3.1 along c). The plasmon is given for light polarised along c, where the crystal conducts best. That polarisation's ε₁ first rises through zero at 1.10 eV, but with an ε₂ of 27 that is too damped to count as a plasmon. The lowest zero that is sharp, or has little loss, is the plasmon at 11.51 eV.", "Up to 8 eV, the mean ε₂ of the transitions between bands has a local peak of 20 at 4.0 eV. For light polarised along c, the ε₂ of the transitions between bands is already over 1 at 0.3 eV, the lowest energy that is looked at, so no onset is given. A clear window, in which it stays under 1 just above the plasmon, is looked for only where the plasmon lies under 5 eV.", "At 633 nm, depending on the polarisation, it reflects 54% along a, 46% along b and 47% along c, a contrast of 8 points.", "The absorption of a small sphere of it in water has no strong, clear peak between 0.5 and 5 eV, but rises to 59 μm² per μm³ by 5 eV. The sphere's plasmon needs ε₁ near −3.5 and a small ε₂.", "From 0.72 eV to 1.09 eV, ε₁ is negative for one polarisation and positive for another, and that is the widest of several such stretches. But to count as hyperbolic it has to be larger in size than ε₂ in both, and no such range is 0.05 eV wide. Within that stretch it comes nearest at 0.94 eV, where ε is 5.9 + 19i along a, 0.10 + 32i along b and −8.4 + 27i along c."]}, "run_times": {"this_property": ["r²SCAN single point with independent-particle optics (10 atoms, 378 k-points, 189-point k-mesh for the optics, 169 bands, k·p interpolation between the k-points): 2.0 min on 4 vCPUs (AMD EPYC)."]}}